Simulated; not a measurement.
{"formula": "Co2TiSi", "space_group": "Fm-3m", "property": "relaxed structure and ground state", "method": {"name": "PBE0", "program": "dft", "in_general": "The crystal is relaxed with density functional theory in a plane-wave PAW code, using PBE0, a hybrid functional with a quarter of exact exchange, with spin. DFT starts from a learned potential's guess (PET-MAD or PET-OMat) where that lies near the starting structure, and from the starting structure too where the guess goes far. A few collinear magnetic orders are tried wherever a moment survives, and the relaxation keeps the starting symmetry unless such an order lowers it. All this is at 0 K, for perfectly ordered crystals, without zero-point energy, spin–orbit coupling, a Hubbard U or long-range dispersion forces. Here r²SCAN relaxes each crystal first and searches its magnetic orders. PBE0 then relaxes it again on a coarser k-mesh, and its energy is corrected to the usual mesh by the change that r²SCAN shows between the two. In HSE06, where we tested it, that leaves an error of about 2 meV per atom in an insulator, and up to 20 in a metal. Where both functionals give a crystal no moments and a gap of over 0.15 eV, and r²SCAN shows that the coarser mesh displaces its structure, that is corrected in the same way.", "caveats": ["In a magnetic alloy or element, PBE0 has several states of the d orbitals, and one of lower symmetry may lie below this one. In our tests in HSE06 one did in four of eight such metals, by 0.04 to 0.21 eV per atom. Opposed spins can themselves lower the symmetry and reach such a state, so the difference between the two orders may be off by as much.", "The hcp Co that was compared keeps the crystal's symmetry. In our tests in HSE06, a state of its d orbitals with lower symmetry lay up to 0.11 eV per atom below that, though still above fcc Co."]}, "notes": ["In a magnetic alloy or element, PBE0 has several states of the d orbitals, and one of lower symmetry may lie below this one. In our tests in HSE06 one did in four of eight such metals, by 0.04 to 0.21 eV per atom. Opposed spins can themselves lower the symmetry and reach such a state, so the difference between the two orders may be off by as much.", "PBE0 began from r²SCAN's result, and ran on a coarser k-mesh. Its energy is corrected to the usual mesh by the change that r²SCAN shows between the two, which in a metal leaves it uncertain by 5 to 20 meV per atom.", "The hcp Co that was compared keeps the crystal's symmetry. In our tests in HSE06, a state of its d orbitals with lower symmetry lay up to 0.11 eV per atom below that, though still above fcc Co."], "values": {"volume_Å3_per_atom": 11.75, "density_g_per_cm3": 6.85, "band_gap_eV": 0.0, "magnetic_order": "ferromagnetic", "net_spin_moment_μB_per_formula_unit": 2.0, "largest_atomic_spin_moment_μB": 1.42}, "structure": {"cell": {"a": 5.729}, "sites": [["Co", "8c", 0.25, 0.25, 0.25], ["Ti", "4a", 0, 0, 0], ["Si", "4b", 0.5, 0.5, 0.5]], "relaxed_in": "PBE0", "starting_structure": "a calculated one from the Materials Project", "before_relaxation": {"space_group": "Fm-3m", "cell": {"a": 5.716}, "sites": [["Co", "8c", 0.25, 0.25, 0.25], ["Ti", "4a", 0, 0, 0], ["Si", "4b", 0.5, 0.5, 0.5]]}}, "notes_on_the_results": {"notes": ["Relaxed Co₂TiSi: space group Fm-3m, 4 atoms in the primitive cell, 11.75 Å³ per atom, 6.85 g/cm³", "Neighbours: Co has 4 Ti at 2.48 Å, 4 Si at 2.48 Å and 6 Co at 2.86 Å. Ti has 8 Co at 2.48 Å and 6 Si at 2.86 Å. Si has 8 Co at 2.48 Å and 6 Ti at 2.86 Å.", "Formation energy: −0.722 eV per atom, from ferromagnetic fcc Co (space group Fm-3m; PBE0 puts this form 130 meV per atom lower than hcp Co), ω-Ti (space group P6/mmm; PBE0 puts this form 12 meV per atom lower than hcp Ti) and Si (space group Fd-3m).", "Magnetism: ferromagnetic, with a net moment of 2.00 μB per formula unit (μ₀M = 0.496 T). The moments within atomic spheres, whose radii are about 0.4 of each atom's shortest bond and so grow with it, are Co 1.42, Ti −0.39 μB. The opposed moments on Ti are too small to count in the order's name, and over 0.5 μB they would make it ferrimagnetic. r²SCAN searched the magnetic orders from eight collinear starts, and its best with opposed spins was then relaxed in PBE0 too. In PBE0 that lies 155 meV per Co above parallel spins, give or take 40 on these k-meshes. In r²SCAN itself, the best order with opposed spins lies 144 meV per Co above parallel spins.", "r²SCAN had relaxed the crystal to 11.66 Å³ per atom.", "Band gap (PBE0): none, so it is a metal."]}, "run_times": {"this_calculation": ["r²SCAN single point, 15 runs: from 3 s (4 atoms, 9×9×9 k-mesh, light settings) to 27 s (8 atoms, 864 k-points, spin-polarised) on 4 vCPUs, summing to 3.0 min.", "r²SCAN relaxation (4 atoms, 9×9×9 k-mesh, spin-polarised, 4 steps): 7 s on 4 vCPUs (AMD EPYC).", "r²SCAN relaxation, 4 runs (spin-polarised): from 6 s (4 atoms, 17×17×17 k-mesh, 4 steps) to 10 s (8 atoms, 864 k-points, 5 steps) on 16 vCPUs, summing to 31 s.", "r²SCAN single point (4 atoms, 9×9×9 k-mesh, spin-polarised, light settings): 6 s on 4 vCPUs (AMD EPYC).", "PBE0 single point, 6 runs (spin-polarised): from 50 s (4 atoms, 8×8×8 k-mesh) to 4.8 min (8 atoms, 256 k-points) on 16 vCPUs, summing to 13 min.", "PBE0 relaxation, 2 runs (spin-polarised): 2.8 min (4 atoms, 8×8×8 k-mesh, 5 steps) and 7.8 min (8 atoms, 256 k-points, 6 steps) on 16 vCPUs (AMD EPYC).", "Together these used 6.6 vCPU-hours."]}}